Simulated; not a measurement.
{"formula": "CaNi2Sn", "space_group": "P6_3/mmc", "property": "Mössbauer parameters", "of": {"nucleus": "119Sn"}, "method": {"name": "r²SCAN", "program": "dft", "known_error": "In our tests its isomer shifts missed 27 measured ones by 0.12 mm/s on average, and its splittings were typically a quarter off, and too large for tin(II)."}, "notes": ["The parameters are for atoms at rest. Velocities are for the γ ray of 23.87 keV. The splitting has the sign of eQVzz, for the excited level's tabulated quadrupole moment Q of −132 mb (Stone, IAEA, INDC(NDS)-0833, 2021).", "The isomer shift is against CaSnO₃ or SnO₂, from the density at the nucleus by a straight line that is fitted to the measured shifts of 27 sites. How well it ranks similar crystals hasn't been tested.", "Spin–orbit coupling is left out, which can move the gradients at and beside Sn. In our tests it moved some heavy elements' by next to nothing, and Bi's in Bi₂Se₃ by over half."], "values": {"sites": {"Sn": {"isomer_shift_mm_per_s": 1.54, "quadrupole_splitting_mm_per_s": -1.93, "Vzz_1e21_V_per_m2": 23.3, "asymmetry": 0, "Vzz_axis": "along c"}}}, "structure": {"cell": {"a": 4.312, "c": 9.791}, "sites": [["Ca", "2c", "1/3", "2/3", 0.25], ["Ni", "4f", "1/3", "2/3", 0.5365], ["Sn", "2a", 0, 0, 0]], "relaxed_in": "r²SCAN", "starting_structure": "a calculated one from the Alexandria database"}, "ground_state": {"method": "r²SCAN", "program": "dft", "energy_above_hull_meV_per_atom": 46, "magnetic_order": "none"}, "notes_on_the_results": {"notes": ["By Löwdin's projections, Sn's valence shell holds 1.42 s and 3.38 p electrons, of which the p orbital along the axis of Vzz holds 1.09 electrons, and the two across it 1.15 each on average. These counts move charge from anions to cations, so they compare only between sites with like neighbours, and to about 0.03 electron. In our tests an imbalance of under 0.2 electron followed the gradient poorly. In a few test crystals an s electron was worth about +3.6 mm/s of shift, and a p electron −0.4."]}, "run_times": {"this_property": ["r²SCAN single point with electric field gradients (8 atoms, 3,249 k-points): 8 s on 16 vCPUs (AMD EPYC).", "r²SCAN single point with electric field gradients (8 atoms, 1,575 k-points): 17 s on 4 vCPUs (AMD EPYC).", "r²SCAN single point (8 atoms, 720 k-points): 16 s on 4 vCPUs (AMD EPYC).", "Together these used 4.3 vCPU-minutes."]}}